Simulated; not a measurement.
{"formula": "MgGaF5", "space_group": "C222_1", "property": "point defect", "of": {"defect": "O on F's site", "site": ["F", "4a", 0.6626, 0, 0]}, "method": {"name": "HSE06 supercell at one k-point, with the atoms held where r²SCAN left them after a search in PBEsol, and corrected for its size", "program": "VASP 6.6.1, with our DFT code for the band gap and the permittivities, and pydefect 0.10.1 for the correction"}, "notes": ["Each charge's spin was chosen at a k-point that splits degenerate levels, and in PBEsol unless another came close there, so a higher one may be the true one. Only the nearest neighbours are listed, so longer bonds may be left out.", "The remaining notes are on the crystal's structure and ground state.", "The gap of a halide in r²SCAN is typically 25 to 35% too narrow, by our tests."], "caution": "Some of these results are doubtful; see the notes after them.", "structure": {"cell": {"a": 4.744, "b": 14.141, "c": 4.575}, "sites": [["Mg", "4b", 0, 0.1887, 0.25], ["Ga", "4b", 0, 0.4083, 0.25], ["F", "4a", 0.6626, 0, 0], ["F", "8c", 0.1716, 0.3026, 0.0338], ["F", "8c", 0.1953, 0.1018, 0.9973]], "relaxed_in": "r²SCAN", "starting_structure": "a calculated one, made by putting other elements into a structure from the Materials Project or the Crystallography Open Database and relaxing it with the learned potential PET-OMat"}, "values": {"host_band_gap_eV": 8.34, "stable_charges": [1, 0, -1], "transition_levels": [{"charges": "+1/0", "above_valence_band_eV": 1.73, "below_conduction_band_eV": 6.61}, {"charges": "0/-1", "above_valence_band_eV": 4.41, "below_conduction_band_eV": 3.93}]}, "ground_state": {"method": "r²SCAN", "program": "our DFT code", "energy_above_hull_meV_per_atom": 17, "magnetic_order": "none"}, "notes_on_the_results": {"notes": ["Charges from +1 to −1 were calculated, in a supercell of 84 atoms whose images lie 10.0 Å apart. There, at one mean-value k-point, away from Γ, VASP relaxed 13 defect structures with PBEsol, and then, with r²SCAN, the best at each charge that the defect held. A relaxation stops, often at its first step in the second functional, once it is predicted to gain under 4 meV more in the first or 8 meV in the second, and that gain is counted. One that runs out of steps may have up to 50 meV left. The size correction (after Kumagai and Oba) uses a static permittivity of 5.5 to 6.5 by axis. Of three sites it is on the one that is lowest at a charge of −1, by 0.15 and 0.96 eV in PBEsol. Its other charges were started only there, and on another site its levels may differ.", "VASP then ran HSE06 on three of the defect's structures and on the perfect cell, with the atoms held. Those are the states that were stable in r²SCAN or might become so, and the hybrid hasn't tested any other charge. The valence-band top is the perfect cell's highest level, moved by r²SCAN's step from its k-point to the true top, and the gap of 8.3 eV is HSE06's by our DFT code.", "As the Fermi level rises through the gap, the defect's charge goes from +1 to 0, then −1. (+1/0) lies 1.73 eV above the valence-band top and 6.61 eV below the conduction-band bottom. (0/−1) lies 4.41 eV above the valence-band top and 3.93 eV below the conduction-band bottom.", "Counting from the valence-band top, the study from r²SCAN's energies, in the same gap, has (+1/0) at 1.80 eV; (0/−1) at 4.41 eV.", "At a charge of −1, it has 2 Ga at 1.77 Å, where F had 2 Ga at 1.89 Å. At a charge of 0, with one unpaired electron and 91% of the atoms' spin on one O, it has 2 Ga at 1.92 Å, where F had 2 Ga at 1.89 Å. At a charge of +1, with two unpaired electrons and 86% of the atoms' spin on one O, it has 2 Ga at 2.11 Å and 4 F at 2.51 to 2.55 Å, where F had 2 Ga at 1.89 Å and 2 F at 2.64 Å.", "In the study in r²SCAN, the last hole at a charge of +1 is bound hardly more deeply, if at all, than one that traps itself in the perfect crystal, which gains 1.87 eV with its self-interaction avoided. So it may belong or pass to the host, and that charge may not be stable. HSE06 often makes so wide a gap too narrow, by a few tenths of an eV or, in the widest, by over 2 eV, so levels may lie further from one edge or both than is given, and one just inside the true gap may be missed."], "on_the_method": {"known_error": "Only two deep acceptors' levels were checked, which were 0.06 and 0.13 eV deeper than measured."}}, "run_times": {"this_property": ["Our DFT code, r²SCAN single point (14 atoms, 75 k-points): 11 s on 4 vCPUs (Intel Xeon).", "Our DFT code, HSE06 single point (14 atoms, 36 k-points): 16 s on 16 vCPUs (AMD EPYC).", "Our DFT code, r²SCAN single point with band energies (14 atoms, 144 k-points, bands at 4 k-points): 12 s on 4 vCPUs (AMD EPYC).", "Our DFT code, r²SCAN DFPT Γ-point phonons, permittivity and Born charges with their ground state (14 atoms, 75 k-points, further k-points of its own for the field's response): 27 s on 16 vCPUs (AMD EPYC).", "pydefect, finite-size charge corrections, 14 runs: 2 to 3 s each on 4 vCPUs (AMD EPYC), summing to 35 s.", "Its runs, timed or not, include those on the perfect crystal, and the semilocal search for the defect's structures."]}}